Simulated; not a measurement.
{"formula": "PdP2", "space_group": "C2/c", "property": "point defect", "of": {"defect": "N on P's site"}, "method": {"name": "r²SCAN supercell at one k-point, searched from several starting structures in PBEsol, corrected for its size, and set against HSE06's band edges", "program": "VASP 6.6.1, with our DFT code for the band edges and the permittivity, and pydefect 0.10.1 for the correction", "known_error": "This sort of defect wasn't checked systematically, but donors' levels deeper than 0.1 eV were 0.4 eV from measured ones on average, and anion vacancies' 0.6 eV; formation energies were 0.5 eV off for Schottky and Frenkel pairs, nearly all in halides, and a like calculation of neutral oxygen vacancies was 0.8 eV off."}, "notes": ["Charges from +2 to −2 were calculated, in a supercell of 54 atoms whose images lie 10.0 Å apart. There, at one mean-value k-point, away from Γ, VASP relaxed 16 defect structures with PBEsol, and then, with r²SCAN, the best at each charge that the defect held. A relaxation stops, often at its first step in the second functional, once it is predicted to gain under 4 meV more in the first or 8 meV in the second, and that gain is counted. One that runs out of steps may have up to 50 meV left. The size correction (after Kumagai and Oba) uses a static permittivity of 18 to 21 by axis.", "N₂ is taken as no richer than at 1000 K and 1 bar, and all else is at 0 K.", "An electron that might trap itself beside it wasn't sought. Only the nearest neighbours are listed, so longer bonds may be left out."], "caution": "Some of these results are doubtful; see the notes after them.", "structure": {"cell": {"a": 6.894, "b": 5.864, "c": 5.887, "beta": 121.67}, "sites": [["Pd", "4c", 0.25, 0.25, 0], ["P", "8f", 0.1862, 0.1241, 0.334]], "relaxed_in": "r²SCAN", "starting_structure": "a calculated one from the Materials Project"}, "values": {"host_band_gap_eV": 1.0, "stable_charges": [0], "transition_levels": [], "formation_energy_with_fermi_level_at_valence_band_top_eV": {"0": 2.14}, "formation_energy_with_fermi_level_in_mid_gap_eV": 2.14, "growth_for_these_energies": {"favours_the_defect": "most", "chemical_potentials_from_elements_at_0_K_eV": {"N": -1.03, "P": -0.49}, "in_equilibrium_with": ["N₂ gas at 1000 K and 1 bar", "solid Pd₇P₃ from the Materials Project"]}}, "ground_state": {"method": "r²SCAN", "program": "our DFT code", "energy_above_hull_meV_per_atom": 0, "magnetic_order": "none"}, "notes_on_the_results": {"notes": ["Aligned by the mean electrostatic potential, HSE06's valence-band top lies 0.43 eV below r²SCAN's, and its conduction-band bottom 0.01 eV above r²SCAN's, whose gap is 0.56 eV with the supercell's settings. Unless it is said below, a deep level stays put while those edges move, so its depth changes by that edge's shift.", "The defect is neutral at every Fermi level, with no level in the gap.", "At a charge of 0, it has 2 P at 1.75 to 1.78 Å and 2 Pd at 2.40 Å, where P had 2 P at 2.22 Å and 2 Pd at 2.35 Å, and lies 0.3 Å off the site.", "With the Fermi level at the valence-band top, the formation energy is 5.77 eV at a charge of −2. By these runs that charge is never stable, and in a larger cell the defect may not keep it.", "The remaining notes are on the crystal's structure and ground state.", "At its size, the gap in r²SCAN is typically 20 to 40% too narrow, by our tests, and can be under half the real one."]}, "run_times": {"this_property": ["Our DFT code, r²SCAN single point (6 atoms, 100 k-points): 6 s on 4 vCPUs (AMD EPYC).", "Our DFT code, HSE06 single point with band energies (6 atoms, 150 k-points, bands at 10 k-points): 81 s on 16 vCPUs (AMD EPYC).", "Our DFT code, r²SCAN single point with band energies (6 atoms, 175 k-points, bands at 4 k-points): 6 s on 4 vCPUs (AMD EPYC).", "Our DFT code, r²SCAN DFPT Γ-point phonons, permittivity and Born charges with their ground state (6 atoms, 216 k-points, 405-point k-mesh for the density and further k-points of its own for the field's response): 43 s on 16 vCPUs (AMD EPYC).", "pydefect, finite-size charge corrections, 14 runs: 2 to 3 s each on 4 vCPUs, summing to 29 s.", "Its runs, timed or not, include those on the perfect crystal, and any on an element, but not those behind its hull of competing phases."]}}